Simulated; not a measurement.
{"title": "The binding of Si–N pairs in Al", "host": {"structure": "face-centred cubic", "space_group": "Fm-3m (225)", "sites_in_the_supercell": 108, "its_shortest_side_Å": 12.0}, "method": "Plane-wave PAW DFT in VASP 6.6.1, at 0 K and with no zero-point energy, in one periodic supercell of the ideal crystal. The learned potential PET-MAD proposed starts, and r²SCAN relaxed them. PBEsol and RPBE are single points on those structures, scaled to each one's own volume, and might themselves prefer others. r²SCAN is corrected to a denser k-mesh, on which the other two ran self-consistently. All three share r²SCAN's correction for elastic images. Relaxations were at a fixed lattice, at 420 eV on a 2×2×2 shifted mesh. The pairs' began shaken, and any symmetry that they nearly ended with was then made exact. The guests' values are from final single points at 500 eV, on a 4×4×4 shifted mesh in r²SCAN, with Gaussian smearing of 0.2 eV extrapolated to none. The denser mesh is 6×6×6 shifted, with r²SCAN's density held, so VASP warns of its stress and forces, which aren't used. The potential relaxed 35 placings of the pair, and r²SCAN 3 of those: the nearest few, and the potential's lowest. So a lower form, or a bound one further apart, can have been missed. Sites are compared without the correction for images, with a replaced atom going to the bulk. No run with a guest had spin.", "definitions": "A binding energy is the total energy of the two lone guests' cells, less that of the pair's cell and the perfect one, so it's positive where they attract. It's corrected for each cell's elastic energy with its periodic images, by point dipoles in an anisotropic continuum, from r²SCAN's stresses and stiffness in all three methods. Each guest is on the site that r²SCAN found lowest for it alone, of those listed as tried, and may shift in a pair. Only the lowest place of each sort is given, and another, such as a second kind of void, can lie within 0.03 eV. The host lacks only the atoms that the guests replace. No further vacancy, antisite or third guest takes part, and nothing precipitates, though any of those may lie far lower. Spins are collinear, with no spin–orbit coupling. A relaxation volume is that by which the free crystal would swell, and a moment is that in the atom's own sphere. A guest's neighbours are the host's atoms up to 0.35 Å beyond its nearest. A lone guest's offset of under 0.1 Å from its site may only be left from a shaken start.", "lab_check": "Pairs of a substitutional and an interstitial guest missed our mark against measurements. For O with Ti, V and Ta in Nb, r²SCAN binds too weakly by 0.19, 0.14 and 0.24 eV (27, 25 and 80%), so its mean error is 37% of their mean binding, where the mark was 30%. The signs and the order are right. Those measurements (Lauf and Altstetter, Acta Metall. 27, 1979) rest on a model of trapping in alloys of a few per cent. No other host, and no interstitial but O, was checked.", "known_errors": "The cell's size is probably the largest error. Going from 108 to 256 atoms moved r²SCAN's binding energy of the closest pair by 0.004 eV (2%) for Al–Al in Cu and 0.005 (10%) for Cu–Cu in Al, but by 0.08 (48%) for Ti–O in Al, whose greatest fell by 0.06 (60%). So one of under about 0.1 eV may be the cell's, even where the methods agree. Relaxing at the coarser settings can leave 0.02 eV, which is 20% of a weak binding of 0.1 eV. In five cases, denser meshes moved r²SCAN's by up to 0.024 eV (at most 14% of a case's largest), and the other two methods', with the shared correction, by up to 0.04 (at most 42%). In two, a higher cutoff with harder datasets moved them by up to 0.008 eV (5%). Those tests moved a lone guest's relaxation volume by up to 1.3 Å³ (20%). A harder search with the same potential, from another seed, found no lower pair in 6 of 6 cases. All these tests were in Al or Cu, but for one of the self-consistent mesh in Mo. Halving the smearing moves a binding energy by 0.005 eV on average (5% of a weak one), and by up to 0.025. No second code has repeated these values.", "host's_volume_per_atom_Å³": {"r²SCAN": 15.85, "PBEsol": 16.19, "RPBE": 16.76}, "lone_guests_in_r²SCAN": {"Si": {"site": "in place of Al", "neighbours_Å": "12 Al at 2.80", "off_its_site_Å": 0.0, "Bader_charge": -1.66, "relaxation_volume_Å³": -2.0, "principal_elastic_dipoles_eV": [-1.2, -1.2, -1.2]}, "N": {"site": "between the sites", "other_sites_tried_eV_above_it": {"started in a vacancy of Al, but a host atom then left its own site": 0.78}, "neighbours_Å": "4 Al at 1.86", "Bader_charge": -2.46, "relaxation_volume_Å³": 10.8, "principal_elastic_dipoles_eV": [6.3, 6.3, 6.3]}}, "pairs": [{"distance_Å": 1.78, "binding_energy_eV": {"r²SCAN": -0.07, "PBEsol": -0.079, "RPBE": -0.106}, "of_which_the_corrections_eV": {"for_images": -0.007, "r²SCAN's_to_the_densest_mesh": -0.02}, "r²SCAN": {"shared_neighbours": 0, "host's_largest_move_Å": 0.11, "Si": {"neighbours_Å": "3 Al at 2.69, 6 Al at 2.84", "off_its_site_Å": 0.18, "Bader_charge": -0.67}, "N": {"neighbours_Å": "3 Al at 1.89", "Bader_charge": -2.44}}}, {"distance_Å": 3.34, "binding_energy_eV": {"r²SCAN": 0.068, "PBEsol": 0.045, "RPBE": 0.045}, "of_which_the_corrections_eV": {"for_images": -0.005, "r²SCAN's_to_the_densest_mesh": -0.02}, "r²SCAN": {"shared_neighbours": 2, "host's_largest_move_Å": 0.14, "Si": {"neighbours_Å": "2 Al at 2.75, 2 Al at 2.77, 1 Al at 2.81, 2 Al at 2.82, 1 Al at 2.83, 2 Al at 2.84, 2 Al at 2.90", "off_its_site_Å": 0.07, "Bader_charge": -1.66}, "N": {"neighbours_Å": "2 Al at 1.85, 2 Al at 1.86", "Bader_charge": -2.46}}}, {"distance_Å": 4.37, "binding_energy_eV": {"r²SCAN": -0.026, "PBEsol": -0.018, "RPBE": -0.019}, "of_which_the_corrections_eV": {"for_images": -0.005, "r²SCAN's_to_the_densest_mesh": -0.01}, "r²SCAN": {"shared_neighbours": 1, "host's_largest_move_Å": 0.15, "Si": {"neighbours_Å": "1 Al at 2.71, 3 Al at 2.79, 2 Al at 2.80, 2 Al at 2.81, 2 Al at 2.82, 2 Al at 2.84", "off_its_site_Å": 0.03, "Bader_charge": -1.64}, "N": {"neighbours_Å": "1 Al at 1.85, 3 Al at 1.86", "Bader_charge": -2.46}}}], "greatest_binding_energy_of_these_eV": {"r²SCAN": 0.068, "PBEsol": 0.045, "RPBE": 0.045}, "the_methods'_agreement": {"the_closest_form": "repels in r²SCAN, PBEsol and RPBE", "each_method's_lowest_form": "attracts in r²SCAN, PBEsol and RPBE", "methods_that_prefer_another_form_than_r²SCAN's_by_over_0.02_eV": "none"}, "pairing_constant": {"about": "The number of pairs over the product of the lone guests' numbers, all three counted per host atom, in a dilute solution at equilibrium. It's summed over the listed forms that bind, each by its number of orientations, and has no vibrational or magnetic entropy, so it's good only to an order of magnitude at best. It's less sure where a lone guest rattles on its site, as F does in Cu, whose 24 orientations could as well count as one. The guests may not move fast enough to reach it.", "log10_at_100_°C": {"r²SCAN": 2.0, "PBEsol": 1.7, "RPBE": 1.7}, "log10_at_400_°C": {"r²SCAN": 1.6, "PBEsol": 1.4, "RPBE": 1.4}}, "atoms_near_r²SCAN's_lowest_pair_Å": "Si 0.00 0.00 0.00; N 0.97 0.97 -3.04; Al 2.04 -0.10 -1.97; Al -0.10 2.04 -1.97; Al -0.09 -0.09 -4.13; Al 2.04 2.04 -4.12; Al 1.97 -0.02 1.92; Al -0.02 1.97 1.92; Al -2.01 -0.02 1.92; Al -0.02 -2.01 1.92; Al 1.98 1.98 -0.02; Al -2.02 1.97 -0.05; Al 1.97 -2.02 -0.05; Al -2.00 -2.00 -0.07; Al -2.05 -0.02 -2.05; Al -0.02 -2.05 -2.05; Al 1.98 4.01 -2.05; Al 4.01 1.98 -2.05; Al -2.06 1.98 -4.06; Al 1.98 -2.06 -4.06; Al -0.03 4.01 -4.06; Al 4.01 -0.03 -4.06; Al 1.98 -0.02 -6.10; Al -0.02 1.98 -6.10", "run_times": ["a reference's energy against its size, by r²SCAN in VASP (1 atoms): 53 s on 32 vCPUs (AMD EPYC).", "a reference's energy against its size, by PBEsol in VASP (1 atoms): 31 s on 32 vCPUs (AMD EPYC).", "a reference's energy against its size, by RPBE in VASP (1 atoms): 35 s on 32 vCPUs (AMD EPYC).", "a relaxation by r²SCAN at the quick settings, in VASP, 11 runs (108 to 109 atoms): 159 to 1,739 s each on 32 vCPUs (AMD EPYC, Intel Xeon).", "the strained host, for its stiffness, by r²SCAN in VASP, 6 runs (1 atoms): 191 to 357 s each on 32 vCPUs (AMD EPYC).", "tests of the perfect cell for a distortion and a moment, by r²SCAN in VASP (108 atoms): 1,274 s on 32 vCPUs (AMD EPYC).", "a single point by r²SCAN at the final settings, and on a denser mesh with its density held, in VASP, 7 runs (108 to 109 atoms): 748 to 5,496 s each on 32 vCPUs (AMD EPYC, Intel Xeon).", "a search with the learned potential PET-MAD, 6 runs: 35 to 139 s each on 8 vCPUs (AMD EPYC, Intel Xeon).", "a single point by PBEsol at the final settings, in VASP, 6 runs (108 to 109 atoms): 220 to 2,650 s each on 32 vCPUs (AMD EPYC, Intel Xeon).", "a single point by RPBE at the final settings, in VASP, 6 runs (108 to 109 atoms): 363 to 2,613 s each on 32 vCPUs (AMD EPYC, Intel Xeon)."]}